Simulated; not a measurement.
{"formula": "Mn(HSO4)2·H2O", "space_group": "P2_1/c", "property": "altermagnetism and spin splitting", "method": {"name": "r²SCAN+U+rVV10 (U = 1.7 eV on Mn)", "program": "dft", "known_error": "Its classing of a given order agreed with a second analysis for all 137 antiferromagnets in our tests, so it is as sure as the calculated order and structure."}, "notes": ["These values belong to the calculated collinear order, which may well not be the real one, and another order would have others.", "The remaining notes are on the crystal's structure and ground state.", "In our tests on oxides of divalent Mn or Ni, the gap in r²SCAN with a U was mostly too narrow, by up to 1.8 eV.", "r²SCAN+U+rVV10 can choose the wrong magnetic order, or give one to a crystal that really has none."], "caution": "Some of these results are doubtful; see the notes after them.", "values": {"is_altermagnet": false, "largest_spin_moment_within_a_sphere_μB": 4.28, "best_other_order_less_best_altermagnet_meV_per_magnetic_atom": -0.2}, "structure": {"cell": {"a": 8.571, "b": 4.964, "c": 16.204, "beta": 110.28}, "sites": [["Mn", "4e", 0.2421, 0.2517, 0.4895], ["H", "4e", 0.1583, 0.0638, 0.7366], ["H", "4e", 0.1935, 0.615, 0.7451], ["H", "4e", 0.3087, 0.7227, 0.3245], ["H", "4e", 0.4151, 0.7361, 0.2253], ["S", "4e", -0.0031, 0.7436, 0.8835], ["S", "4e", 0.4721, 0.7399, 0.1063], ["O", "4e", 0.0308, 0.0292, 0.9013], ["O", "4e", 0.0965, 0.2395, 0.7189], ["O", "4e", 0.1162, 0.1273, 0.577], ["O", "4e", 0.1486, 0.584, 0.9011], ["O", "4e", 0.2609, 0.7222, 0.2605], ["O", "4e", 0.3168, 0.6132, 0.5667], ["O", "4e", 0.385, 0.132, 0.9074], ["O", "4e", 0.4571, 0.0447, 0.5808], ["O", "4e", 0.4829, 0.247, 0.7923]], "relaxed_in": "r²SCAN+U+rVV10 (U = 1.7 eV on Mn)", "starting_structure": "a calculated one from the Materials Project"}, "ground_state": {"method": "r²SCAN+U+rVV10", "program": "dft", "energy_above_hull_meV_per_atom": 0, "magnetic_order": "antiferromagnetic", "kind_of_order_is_decided_in_this_method": false}, "notes_on_the_results": {"notes": ["In the calculated order, spins are opposed in all of the Mn–Mn pairs at 4.94 Å and in half at 4.96 Å. The real crystal's pattern can be another.", "It isn't an altermagnet, since an inversion takes one spin's atoms to the other's, which makes the two spins' bands the same at every k-point. Of the orders that were searched, the best altermagnet lies within 0.5 meV per Mn of it, which is too close to rank. That compares the best order of each sort on the structure and k-points of the search's rougher runs, and so leaves out what each gains by relaxing.", "The remaining notes are on the crystal's structure and ground state.", "The magnetic order is undecided, since the lowest states are too close to rank with confidence.", "The gap depends on the order: in r²SCAN+U+rVV10 and on the same k-points, another state, with a net moment of 2.5 μB per formula unit, has a gap that is 0.17 eV narrower."]}}